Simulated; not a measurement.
{"formula": "C2H8Co3O10S2", "space_group": "P2_1/c", "property": "Bader charges", "method": {"name": "r²SCAN+rVV10, with Bader's analysis of the density", "program": "our DFT code", "known_error": "In our tests on over 100 crystals, our DFT code's and VASP's mean charges of an element differed by 0.01 e in the median, and by about 0.3 e at most, in perchlorates, where our DFT code's match a calculation with all the electrons."}, "notes": ["Sites are numbered by element in the order of the structure's list, and are given only where an element's atoms differ by 0.05 e or more.", "A Bader charge is not an oxidation state: in a salt it's usually smaller, and in an alloy it also counts how the atoms share the space.", "Our own script averages the atoms' charges, and gives any maximum of the density on a bond between two like atoms of a non-metal or metalloid to those atoms.", "The remaining notes are on the crystal's structure and ground state.", "Without a U, the gap in r²SCAN+rVV10 of a compound with moments on an open d shell can be several times too narrow.", "r²SCAN+rVV10 can choose the wrong magnetic order, or give one to a crystal that really has none."], "values": {"mean_charges_e": {"Co": 1.41, "H": 0.36, "C": -0.15, "O": -1.34, "S": 3.32}, "charges_of_unlike_sites_e": {"H1": 0.61, "H2": 0.59, "H3": 0.13, "H4": 0.1, "O1": -1.25, "O2": -1.25, "O3": -1.41, "O4": -1.4, "O5": -1.4}, "mean_basin_volumes_Å3": {"Co": 9.4, "H": 3.8, "C": 8.8, "O": 14.2, "S": 5.1}}, "structure": {"cell": {"a": 8.928, "b": 5.148, "c": 9.96, "beta": 92.66}, "sites": [["Co", "2a", 0, 0, 0], ["Co", "4e", 0.0823, 0.0228, 0.3599], ["H", "4e", 0.1573, 0.7323, 0.6709], ["H", "4e", 0.1955, 0.1532, 0.5948], ["H", "4e", 0.4178, 0.5217, 0.6328], ["H", "4e", 0.4922, 0.2712, 0.0664], ["C", "4e", 0.4976, 0.5597, 0.4305], ["O", "4e", 0.0582, 0.6585, 0.6823], ["O", "4e", 0.0963, 0.16, 0.552], ["O", "4e", 0.211, 0.6478, 0.4205], ["O", "4e", 0.2945, 0.2192, 0.3457], ["O", "4e", 0.3361, 0.6009, 0.2082], ["S", "4e", 0.3227, -0.0009, 0.8442]], "relaxed_in": "r²SCAN+rVV10", "starting_structure": "a measured one from the Crystallography Open Database"}, "ground_state": {"method": "r²SCAN+rVV10", "program": "our DFT code", "energy_above_hull_meV_per_atom": 152, "magnetic_order": "antiferromagnetic"}, "run_times": {"this_property": ["Our DFT code, r²SCAN+rVV10 single point with Bader charges (50 atoms, 90 k-points, spin-polarised): 4.5 min on 16 vCPUs (AMD EPYC)."]}}